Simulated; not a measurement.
{"property": "hyperfine couplings of a paramagnetic defect, as ESR and ENDOR would see them", "host": "orthorhombic Si₂N₂O", "formula": "Si2N2O", "defect": "Mn on a site of Si", "symbol": "Mn_Si", "charge": 1, "spin_S": "1", "method": "Every coupling is calculated by DFT, and not measured, in the plane-wave PAW program VASP 6.6.1 (a patched build), with the tensors as in Szász, Hornos, Marsman and Gali (Phys. Rev. B 88, 075202). Each is under its method's name: the screened hybrid HSE06; DD-PBE0, an unscreened hybrid with a share of 1/ε∞ = 0.311 of exact exchange (with ε∞ from r²SCAN in our DFT code); the meta-GGA r²SCAN; or the GGA PBEsol. With less exact exchange a trapped carrier tends to spread further. The cell has 160 sites, on r²SCAN's lattice from our DFT code, with the Γ point alone, a cutoff of 400 eV and the PAW files Mn_pv, N, O and Si_GW. The starting structure and the spin came from an earlier search over sites, shapes and spins, in r²SCAN and HSE06 in our DFT code. HSE06 relaxed it at that spin, aiming at forces under 0.05 eV/Å. Each method was then made self-consistent at that one structure and spin, from HSE06's orbitals. The contact term includes VASP's perturbative term for the core's polarisation at Mn, N and O, which VASP finds with a GGA's potential in every method. It leaves out the frozen core's polarisation at Si. No zero-field splitting is given, since this method can't give one for spins on heavier atoms or on separate anions. The calculation is scalar-relativistic, with no spin–orbit coupling, and so has no g shift and no orbital term. It has no vibrations either. Nuclear spins, moments and abundances are from EasySpin's table, after Stone (IAEA INDC(NDS)-0658 and 0650).", "lab_check": "For transition-metal guests' own nuclei, the method missed its check against 28 measured couplings: HSE06's median error in a coupling's size was 39%, with 8 within 30%. DD-PBE0's was 39%, r²SCAN's 51% and PBEsol's 48%. Even the 16 d³ and d⁵ ions of V to Fe, which have little orbital moment, were all too small in size in HSE06, by 30 to 57%. The 5 d⁷ and d⁸ ions of Co, Ni and Cu, whose orbital term is left out, were all too large, by 15 to 216%. For nuclei other than transition-metal guests' own, the method passed its check against 73 measured couplings of 45 centres: HSE06's median error in a coupling's size was 7%, with 65 within 30%. DD-PBE0's was 7%, r²SCAN's 10% and PBEsol's 19%. HSE06's median error in 16 measured quadrupole couplings' sizes was 8%, and 58 of 71 centres had the point group of their source's model. Signs weren't checked, and many of the measured values were read from abstracts or from others' tables. Another 8 measured centres have no finished calculation.", "known_error": "In tests in HSE06 on a few centres, the largest coupling of the atom with the most spin changed by up to 7% in a cell twice as large (5 centres, in SiC, AlN, Si₃N₄ and HfO₂), by up to 3% with a higher cutoff and finer grids (9 centres), and by under 1% when relaxed further (10). In the first two of those tests, weaker couplings changed by up to 11% and 6%. All of those were at the Γ point. For five more centres in smaller cells of InGaZnO₄, In₂O₃ and ZnO, three of them at a mean-value point, the higher cutoff and finer grids changed none by over 4%. In narrower gaps the spin reaches further, and the errors are larger: for Se⁺ in Si, in PBEsol, 512 sites on a mesh changed the nearest Si's coupling by about 20%, and a weaker one by over a factor of two. Each PAW file was tested on a few small radicals or free ions, against all-electron X2C in PySCF in the same functional, with the coupling's operator by our own code. Each isotope below has VASP's error in a for the worst test with s-like spin, and for the worst with pure p or d spin, whose a comes from polarisation alone, where there was such a test. Those errors are percentages of the all-electron HSE06 value, and a positive one lies on the side away from zero. With p or d spin, much of r²SCAN's and PBEsol's difference from HSE06 in a is this error in the core's treatment, so b and the atoms' spins compare the functionals more fairly. The field gradients weren't tested in that way. Quadrupole couplings of B, Zn, Ga, Ge and In may be somewhat off. Searching 47 defects again, with three times the random moves, found a state that was over 0.1 eV lower at 5 of their 154 stable charges (3%), all in oxides.", "definitions": "Couplings are for H = S·A·I, with the state's whole spin S, and include the sign of the isotope's magnetic moment. The isotropic part a is the contact term. The axial part b is half of the dipolar principal value of largest size, so an axial tensor has a + 2b along its axis and a − b across it. At g = 2, 28.0 MHz splits a line by 1 mT. Vzz is the electric field gradient's principal value of largest size, and η is |Vxx − Vyy|/|Vzz|. In the methods other than HSE06, b and Vzz are from the principal values whose axes lie nearest to HSE06's. An atom's spin is the net spin, in electrons, of all the space that is nearer to it than to any other atom, so a vacancy's is shared among its neighbours. The parts by angular momentum are those within its PAW sphere, which misses much of a diffuse orbital and can take in some of a neighbour's. Places are in Å from the defect's middle. They and the axes are in the Cartesian frame of the primitive cell below. A small v is a vacancy.", "notes": ["Spin lies in the d shell of Mn. Except in high-spin d⁵ and octahedral d³, the missing orbital term can change its couplings by up to a factor of three, or even their sign."], "structure_in_HSE06": {"in_words": "One Mn lies on a 4-fold site of Si, with 1 O at 1.68 Å and 3 N at 1.75 to 1.76 Å.", "atoms_as_element_x_y_z_spin": ["Mn 0.00 0.00 0.00 1.93", "O 1.62 0.36 0.26 0.01", "N -1.01 1.21 0.76 -0.02", "N -0.45 -0.21 -1.69 0.03", "N -0.42 -1.55 0.74 0.01"]}, "spin_on_all_atoms_by_element": {"HSE06": {"Mn": 1.93, "N": -0.01, "O": 0.02, "Si": 0.05}, "DD-PBE0": {"Mn": 2.01, "N": -0.07, "O": 0.01, "Si": 0.05}, "r²SCAN": {"Mn": 1.78, "N": 0.11, "O": 0.04, "Si": 0.06}, "PBEsol": {"Mn": 1.64, "N": 0.23, "O": 0.06, "Si": 0.08}}, "isotopes": {"⁵⁵Mn": {"I": "5/2", "γ/2π_MHz/T": 10.529, "Q_barn": 0.33, "natural_abundance_percent": 100.0, "tests_on_radicals": {"with pure d spin": {"all_electron_a_in_HSE06_MHz": -291, "VASP's_error_percent": {"HSE06": -9, "r²SCAN": 13, "PBEsol": 0}}}}, "²⁹Si": {"I": "1/2", "γ/2π_MHz/T": -8.465, "natural_abundance_percent": 4.6832, "tests_on_radicals": {"with s-like spin": {"all_electron_a_in_HSE06_MHz": -416, "VASP's_error_percent": {"HSE06": 1, "r²SCAN": -5, "PBEsol": 2}}, "with pure p spin": {"all_electron_a_in_HSE06_MHz": -145, "VASP's_error_percent": {"HSE06": 3, "r²SCAN": -15, "PBEsol": 8}}, "VASP's_error_in_b_in_HSE06_percent": -1}}, "¹⁴N": {"I": "1", "γ/2π_MHz/T": 3.078, "Q_barn": 0.02044, "natural_abundance_percent": 99.632, "tests_on_radicals": {"with s-like spin": {"all_electron_a_in_HSE06_MHz": 127, "VASP's_error_percent": {"HSE06": 2, "r²SCAN": 13, "PBEsol": 5}}, "with pure p spin": {"all_electron_a_in_HSE06_MHz": 26.2, "VASP's_error_percent": {"HSE06": 6, "r²SCAN": 67, "PBEsol": 22}}, "VASP's_error_in_b_in_HSE06_percent": 3}}, "¹⁷O": {"I": "5/2", "γ/2π_MHz/T": -5.774, "Q_barn": -0.0256, "natural_abundance_percent": 0.038, "tests_on_radicals": {"with s-like spin": {"all_electron_a_in_HSE06_MHz": -275, "VASP's_error_percent": {"HSE06": 3, "r²SCAN": 15, "PBEsol": 6}}, "with pure p spin": {"all_electron_a_in_HSE06_MHz": -58.8, "VASP's_error_percent": {"HSE06": 5, "r²SCAN": 69, "PBEsol": 19}}, "VASP's_error_in_b_in_HSE06_percent": 2}}}, "about_the_shells": "No symmetry was imposed on the runs. The approximate point group has those of the crystal's operations that keep the nearby atoms within 0.07 Å (0.2 Å in a flexible network, if its bonds match), and the main spins and their couplings within 15%, in HSE06 or on a mesh if one was run. Spins and tensors are averaged over it, since the supercell and its k-point often have less symmetry than the defect. Where they split like nuclei by more than that, the group found is too low. A shell is the nuclei of one element that lie about as far from the defect's middle and whose principal values match within about 5% of the largest, by symmetry or by chance. Its values are their mean, and its place, neighbours and axis are those of one of them. Only the defect's own atoms, those with the most spin and the most strongly coupled are given, and none that lies nearly as close to the defect's image in the next cell. The values are for one frozen structure, whose spin can be gathered on fewer atoms than ESR finds. A real centre that hops or tunnels between like distortions shows their average, and one on another of the host's sites may differ.", "approximate_point_group": "C1", "shells": [{"nucleus": "⁵⁵Mn", "count": 1, "role": "the defect's own and the one with the most spin in HSE06", "place_Å": "0.00 0.00 0.00", "neighbours": "1 O at 1.68 Å and 3 N at 1.75 to 1.76 Å", "spin_on_each_atom": {"HSE06": 1.93, "DD-PBE0": 2.01, "r²SCAN": 1.784, "PBEsol": 1.635}, "spin_in_its_sphere_in_HSE06": {"s": 0.011, "p": 0.002, "d": 1.9}, "isotropic_a_MHz": {"HSE06": -86.6, "DD-PBE0": -85.9, "r²SCAN": -71.2, "PBEsol": -87.4}, "core's_part_of_a_in_HSE06_MHz": -235, "axial_b_MHz": {"HSE06": -27.3, "DD-PBE0": -26.7, "r²SCAN": -25.7, "PBEsol": -29.6}, "principal_values_in_HSE06_MHz": [-141, -78.6, -40.1], "axis_of_b_in_HSE06": "0.99 0.11 0.03", "quadrupole_coupling_eQVzz/h_MHz": {"HSE06": 16.5, "DD-PBE0": 16.3, "r²SCAN": 17.4, "PBEsol": 15.2}, "η_in_HSE06": 0.4}, {"nucleus": "²⁹Si", "count": 2, "place_Å": "-1.34 2.76 -0.03", "from_the_nearest_atom_with_the_most_spin_Å": 3.07, "neighbours": "1 O at 1.61 Å and 3 N at 1.71 to 1.77 Å", "spin_on_each_atom": {"HSE06": 0.009, "DD-PBE0": 0.008, "r²SCAN": 0.01, "PBEsol": 0.012}, "spin_in_its_sphere_in_HSE06": {"s": 0.002, "p": 0.004, "d": 0.002}, "isotropic_a_MHz": {"HSE06": -8.2, "DD-PBE0": -8.05, "r²SCAN": -9.77, "PBEsol": -10.7}, "axial_b_MHz": {"HSE06": -1.08, "DD-PBE0": -1.05, "r²SCAN": -1.17, "PBEsol": -1.24}, "principal_values_in_HSE06_MHz": [-10.4, -7.19, -7.05], "axis_of_b_in_HSE06": "-0.34 0.91 -0.22"}, {"nucleus": "²⁹Si", "count": 2, "place_Å": "-1.36 1.09 -2.45", "from_the_nearest_atom_with_the_most_spin_Å": 3.0, "neighbours": "1 O at 1.61 Å and 3 N at 1.71 to 1.76 Å", "spin_on_each_atom": {"HSE06": 0.007, "DD-PBE0": 0.007, "r²SCAN": 0.009, "PBEsol": 0.011}, "spin_in_its_sphere_in_HSE06": {"s": 0.002, "p": 0.004, "d": 0.002}, "isotropic_a_MHz": {"HSE06": -7.09, "DD-PBE0": -7.05, "r²SCAN": -8.31, "PBEsol": -9.14}, "axial_b_MHz": {"HSE06": -1.05, "DD-PBE0": -1.03, "r²SCAN": -1.11, "PBEsol": -1.16}, "principal_values_in_HSE06_MHz": [-9.2, -6.14, -5.94], "axis_of_b_in_HSE06": "0.55 -0.51 0.66"}, {"nucleus": "²⁹Si", "count": 1, "place_Å": "-1.36 -2.81 -0.04", "from_the_nearest_atom_with_the_most_spin_Å": 3.12, "neighbours": "1 O at 1.61 Å and 3 N at 1.71 to 1.76 Å", "spin_on_each_atom": {"HSE06": 0.009, "DD-PBE0": 0.008, "r²SCAN": 0.01, "PBEsol": 0.012}, "spin_in_its_sphere_in_HSE06": {"s": 0.002, "p": 0.004, "d": 0.002}, "isotropic_a_MHz": {"HSE06": -6.61, "DD-PBE0": -6.64, "r²SCAN": -7.77, "PBEsol": -8.37}, "axial_b_MHz": {"HSE06": -0.94, "DD-PBE0": -0.91, "r²SCAN": -1.02, "PBEsol": -1.07}, "principal_values_in_HSE06_MHz": [-8.49, -5.73, -5.61], "axis_of_b_in_HSE06": "0.47 0.85 0.24"}, {"nucleus": "¹⁴N", "count": 1, "place_Å": "-0.45 -0.21 -1.69", "from_the_nearest_atom_with_the_most_spin_Å": 1.76, "neighbours": "1 Mn at 1.76 Å and 2 Si at 1.76 Å", "spin_on_each_atom": {"HSE06": 0.029, "DD-PBE0": 0.006, "r²SCAN": 0.068, "PBEsol": 0.099}, "spin_in_its_sphere_in_HSE06": {"s": -0.003, "p": 0.007}, "isotropic_a_MHz": {"HSE06": -3.62, "DD-PBE0": -4.38, "r²SCAN": -0.78, "PBEsol": -2.1}, "core's_part_of_a_in_HSE06_MHz": -0.57, "axial_b_MHz": {"HSE06": -2.43, "DD-PBE0": -2.62, "r²SCAN": -1.99, "PBEsol": -1.91}, "principal_values_in_HSE06_MHz": [-8.48, -3.46, 1.1], "quadrupole_coupling_eQVzz/h_MHz": {"HSE06": 1.79, "DD-PBE0": 1.93, "r²SCAN": 1.52, "PBEsol": 1.22}, "η_in_HSE06": 0.95}, {"nucleus": "¹⁴N", "count": 1, "place_Å": "-1.01 1.21 0.76", "from_the_nearest_atom_with_the_most_spin_Å": 1.75, "neighbours": "1 Mn at 1.75 Å and 2 Si at 1.75 to 1.77 Å", "spin_on_each_atom": {"HSE06": -0.022, "DD-PBE0": -0.042, "r²SCAN": 0.012, "PBEsol": 0.044}, "spin_in_its_sphere_in_HSE06": {"s": -0.004, "p": -0.028}, "isotropic_a_MHz": {"HSE06": -5.32, "DD-PBE0": -6.28, "r²SCAN": -2.88, "PBEsol": -3.03}, "core's_part_of_a_in_HSE06_MHz": 0.79, "axial_b_MHz": {"HSE06": -1.52, "DD-PBE0": -1.69, "r²SCAN": -1.18, "PBEsol": -1.11}, "principal_values_in_HSE06_MHz": [-8.37, -4.06, -3.53], "axis_of_b_in_HSE06": "-0.43 0.70 0.57", "quadrupole_coupling_eQVzz/h_MHz": {"HSE06": 1.66, "DD-PBE0": 1.78, "r²SCAN": 1.43, "PBEsol": 1.18}, "η_in_HSE06": 0.87}, {"nucleus": "¹⁴N", "count": 1, "place_Å": "-0.42 -1.55 0.74", "from_the_nearest_atom_with_the_most_spin_Å": 1.76, "neighbours": "1 Mn at 1.76 Å and 2 Si at 1.76 Å", "spin_on_each_atom": {"HSE06": 0.005, "DD-PBE0": -0.015, "r²SCAN": 0.042, "PBEsol": 0.07}, "spin_in_its_sphere_in_HSE06": {"s": -0.003, "p": -0.01}, "isotropic_a_MHz": {"HSE06": -3.91, "DD-PBE0": -4.81, "r²SCAN": -1.26, "PBEsol": -1.94}, "core's_part_of_a_in_HSE06_MHz": 0.1, "axial_b_MHz": {"HSE06": -2.12, "DD-PBE0": -2.32, "r²SCAN": -1.68, "PBEsol": -1.59}, "principal_values_in_HSE06_MHz": [-8.15, -3.39, -0.2], "axis_of_b_in_HSE06": "-0.07 0.91 -0.41", "quadrupole_coupling_eQVzz/h_MHz": {"HSE06": 1.75, "DD-PBE0": 1.88, "r²SCAN": 1.5, "PBEsol": 1.23}, "η_in_HSE06": 0.92}, {"nucleus": "¹⁷O", "count": 1, "place_Å": "1.62 0.36 0.26", "from_the_nearest_atom_with_the_most_spin_Å": 1.68, "neighbours": "1 Si at 1.66 Å and 1 Mn at 1.68 Å", "spin_on_each_atom": {"HSE06": 0.013, "DD-PBE0": 0.005, "r²SCAN": 0.026, "PBEsol": 0.038}, "spin_in_its_sphere_in_HSE06": {"p": -0.003}, "isotropic_a_MHz": {"HSE06": -1.73, "DD-PBE0": -1.06, "r²SCAN": -4.01, "PBEsol": -1.95}, "core's_part_of_a_in_HSE06_MHz": 0.14, "axial_b_MHz": {"HSE06": 4.19, "DD-PBE0": 4.57, "r²SCAN": 3.55, "PBEsol": 2.78}, "principal_values_in_HSE06_MHz": [-7.67, 6.66, -4.17], "axis_of_b_in_HSE06": "0.83 0.42 0.37", "quadrupole_coupling_eQVzz/h_MHz": {"HSE06": -4.88, "DD-PBE0": -5.02, "r²SCAN": -4.44, "PBEsol": -4.11}, "η_in_HSE06": 0.14}], "agreement_between_methods": {"about": "Each is against HSE06. The overlap is 1 − Σ|s − s′|/Σ(|s| + |s′|) over all atoms, and is 1 where their spins are the same. The counts and the mean are over the shells above that have a principal value of 5 MHz or more in HSE06, and the mean is of the changes' sizes, in the principal value whose axis lies nearest to that of HSE06's largest.", "DD-PBE0": {"overlap_of_the_atoms'_spins": 0.96, "shells_with_the_same_sign_of_a": "8 of 8", "same_strongest_shell": true, "mean_change_in_the_largest_principal_value_percent": 7}, "r²SCAN": {"overlap_of_the_atoms'_spins": 0.93, "shells_with_the_same_sign_of_a": "8 of 8", "same_strongest_shell": true, "mean_change_in_the_largest_principal_value_percent": 26}, "PBEsol": {"overlap_of_the_atoms'_spins": 0.86, "shells_with_the_same_sign_of_a": "8 of 8", "same_strongest_shell": true, "mean_change_in_the_largest_principal_value_percent": 25}}, "host_crystal": {"space_group": "Cmc2_1", "primitive_cell_Å": ["0.0000 0.0000 4.8559", "4.4423 2.7505 0.0000", "-4.4423 2.7505 0.0000"], "supercell_matrix": [[-2, 2, 1], [-2, -2, -1], [0, -2, 1]], "nearest_image_Å": 13.5}, "run_times": ["a rough start in PBEsol or PBEsol+U, an HSE06 relaxation, and the couplings in HSE06 and then in the three other methods, in VASP (160 atoms): 7,529 s on 16 vCPUs (AMD EPYC)."]}